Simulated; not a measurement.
{"formula": "TmTe", "space_group": "Fm-3m", "property": "the elastic constants, and the bulk, shear and Young's moduli, in a hybrid", "method": {"name": "small strains in a hybrid, starting from the crystal as relaxed in PBE0", "program": "dft", "run_in": "PBE0", "as_run": ["The DFT code strained the relaxed crystal in PBE0. Its stresses aren't corrected for its coarse k-mesh, since r²SCAN may not hold this insulator's state."], "in_general": "The crystal is strained slightly along each independent direction, in the hybrid that relaxed it and its own magnetic order. Each cell's atoms are relaxed on a coarse k-mesh, and r²SCAN's change of stress on a fine one corrects for that, except in a magnetic or correlated insulator, or where a strain nearly closes r²SCAN's gap. The moduli are Hill's means at 0 K. The DFT code relaxes the crystal and each strained cell's atoms, and gives the stresses. Our own scripts combine them and fit the constants.", "caveats": ["Its ground states have the 4f electrons of Tm in the valence, without multiplets, so a moment is a spin moment alone. The real Tm²⁺ ion also has a larger orbital moment."]}, "notes": ["The DFT code strained the relaxed crystal in PBE0. Its stresses aren't corrected for its coarse k-mesh, since r²SCAN may not hold this insulator's state."], "structure": {"cell": {"a": 6.414}, "sites": [["Tm", "4a", 0, 0, 0], ["Te", "4b", 0.5, 0.5, 0.5]], "relaxed_in": "PBE0", "starting_structure": "a measured one from the Crystallography Open Database"}, "values": {"bulk_modulus_in_GPa": 38, "shear_modulus_in_GPa": 27, "Young's_modulus_in_GPa": 65}, "notes_on_the_results": {"notes": ["Elastic constants in GPa (atoms relaxed under strains of about 1%, averaged over magnetic domains): C₁₁ = 93.3, C₁₂ = 10.5, C₄₄ = 19.6.", "A polycrystal, by Hill's mean: bulk modulus 38.1 GPa, shear modulus 26.6 GPa, Young's modulus 64.7 GPa, Poisson's ratio 0.22."]}, "run_times": {"this_calculation": ["PBE0 relaxation in a fixed cell for the elastic constants, 7 runs (8 atoms, 64 k-points, spin-polarised, 1 step): 2.8 to 7.7 min each on 16 vCPUs, summing to 39 min."]}}